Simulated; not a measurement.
{"formula": "CaLaCrTaO6", "space_group": "Pc", "property": "band gap", "method": {"name": "HSE06, without phonons or spin–orbit coupling, but for the values that name the coupling", "program": "dft", "known_error": "In our tests on 44 magnetic insulators of 3d metals, HSE06 missed the measured gap, mostly an edge of absorption, by 0.7 eV on average, and was usually too wide."}, "notes": ["Whether the gap is direct is judged in the zone of the magnetic cell, which is twice as large as the crystal's primitive cell and folds its bands.", "Excitations within a partly filled d shell can absorb light far below this gap.", "That is with the moments along c, and is only an estimate, since a magnet's band edges may be other states in the two methods.", "The remaining notes are on the crystal's structure and ground state.", "r²SCAN+U can choose the wrong magnetic order, or give one to a crystal that really has none."], "caution": "The crystal's structure or ground state is in some doubt; see the notes after the results.", "structure": {"cell": {"a": 5.443, "b": 5.569, "c": 10.038, "beta": 122.27}, "sites": [["Ca", "2a", 0, 0.2034, 0], ["La", "2a", 0.4506, 0.2894, 0.4918], ["Cr", "2a", 0.2186, 0.2522, 0.7452], ["Ta", "2a", 0.7205, 0.2472, 0.2443], ["O", "2a", 0.0519, 0.0328, 0.2951], ["O", "2a", 0.3879, 0.458, 0.1977], ["O", "2a", 0.4461, 0.0306, 0.683], ["O", "2a", 0.6153, 0.2868, 0.026], ["O", "2a", 0.8431, 0.2063, 0.468], ["O", "2a", 0.9922, 0.4697, 0.8105]], "relaxed_in": "r²SCAN+U (U = 1 eV on Cr)", "starting_structure": "a calculated one from the Materials Project"}, "values": {"band_gap_eV": 2.92, "gap_type": "indirect, but nearly direct", "least_direct_gap_eV": 2.94, "band_gap_with_spin_orbit_eV": 2.9, "sizes_of_the_largest_moments_within_atomic_spheres_μB": {"Cr": 3.07}}, "ground_state": {"method": "r²SCAN+U", "program": "dft", "energy_above_hull_meV_per_atom": 70, "band_gap_eV": 1.56, "band_gap_with_spin_orbit_eV": 1.54, "magnetic_order": "antiferromagnetic"}, "notes_on_the_results": {"notes": ["The gap with spin–orbit coupling is HSE06's, less the 0.02 eV that the coupling takes from the gap in r²SCAN+U on this structure.", "The remaining notes are on the crystal's structure and ground state.", "The lowest calculated mixture of competing phases rests on the fitted energy of Cr, with which that metal's compounds are usually off by 0.1 eV for each of its atoms, and seldom by over 0.3. Alloys and other metal-rich compounds of Cr are left out in r²SCAN+U, and one of them might lower the mixture."]}, "run_times": {"this_property": ["HSE06 single point with band energies (40 atoms, 18 k-points, bands at 6 k-points, spin-polarised): 1.8 min on 32 vCPUs (AMD EPYC)."]}}